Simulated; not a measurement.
{"formula": "Na3Bi", "space_group": "P-3c1", "property": "point defect", "of": {"defect": "Bi vacancy"}, "method": {"name": "DD-RSH-CAM supercell at one k-point, with the atoms held where r²SCAN+rVV10 left them after a search in PBEsol, and corrected for its size", "program": "VASP 6.6.1, with our DFT code for the band gap and the permittivities, and pydefect 0.10.1 for the correction", "known_error": "Seven anion vacancies' levels were 0.2 eV from measured ones on average."}, "notes": ["The exact exchange is cut off at 8.0 Å, the radius of a sphere of the supercell's volume, but the nearest images lie only 9.6 Å apart. A bond's or an ion's electrons spread over an Å or two, so they partly exchange with their own copies, which lowers the valence band, and can put a level in DD-RSH-CAM too high in the gap by perhaps 0.2 eV.", "The remaining notes are on the crystal's structure and ground state.", "Without spin–orbit coupling, the gap in r²SCAN+rVV10 of a compound of Pb, Bi or Po can be far wider than the real one, as it is in PbTe and Bi₂Te₃.", "With spin–orbit coupling a gap in r²SCAN+rVV10 is usually too narrow, so it needn't be nearer the real one than the gap without."], "caution": "Some of these results are doubtful; see the notes after them.", "structure": {"cell": {"a": 9.35, "c": 9.584}, "sites": [["Na", "2a", 0, 0, 0.25], ["Na", "4d", "1/3", "2/3", 0.2169], ["Na", "12g", 0.0239, 0.3467, 0.4166], ["Bi", "6f", 0.6651, 0, 0.25]], "relaxed_in": "r²SCAN+rVV10", "starting_structure": "a calculated one from the Materials Cloud three-dimensional crystals database, as copied in the data set Massive Atomic Diversity"}, "values": {}, "ground_state": {"method": "r²SCAN+rVV10", "program": "our DFT code", "energy_above_hull_meV_per_atom": 0, "magnetic_order": "none"}, "notes_on_the_results": {"notes": ["Those differ slightly, which adds to the error of any difference between the runs, and can by itself fail a check.", "Charges from +3 to +1 were calculated, in a supercell of 72 atoms whose images lie 9.6 Å apart. There, at one mean-value k-point, away from Γ, VASP relaxed six defect structures with PBEsol, and then, with r²SCAN+rVV10, the best at each charge that the defect held. A relaxation stops, often at its first step in the second functional, once it is predicted to gain under 4 meV more in the first or 8 meV in the second, and that gain is counted. One that runs out of steps may have up to 50 meV left. The size correction (after Kumagai and Oba) uses a static permittivity taken as 13.1 to 14.7 by axis. In our DFT code's perturbation theory with r²SCAN a polar vibration is too near zero in frequency to fix the permittivity, and that vibration is taken as real and very soft. That functional gives this crystal a direct gap of only 0.29 eV, so the permittivity is a rough one, from a coarse k-mesh that avoids the points of high symmetry.", "VASP then ran DD-RSH-CAM on three of the defect's structures and on the perfect cell, with the atoms held. Those are the states that were stable in r²SCAN or might become so, and the hybrid hasn't tested any other charge. The valence-band top is the perfect cell's highest level, moved by r²SCAN's step from its k-point to the true top, and the gap of 0.4 eV is DD-RSH-CAM's by our DFT code. Spin–orbit coupling is left out, and may narrow that gap by up to about 1 eV. DD-RSH-CAM's share of exact exchange falls from 100% at short range to 10% at long range, which is the inverse of the crystal's electronic permittivity, and is half way between at 0.5 Å.", "Its levels in DD-RSH-CAM aren't settled, since the exact exchange reaches too far for a supercell of this shape.", "Counting from the valence-band top, the study from r²SCAN+rVV10's energies, in HSE06's gap of 0.2 eV, has (+2/+1) not settled; (+1/0) not settled. Not all of that study's levels are settled.", "These further numbers aren't settled. By DD-RSH-CAM's own states, at +3, +2 and +1, (+2/+1) lies 0.01 eV below the conduction-band bottom."]}, "run_times": {"this_property": ["Our DFT code, r²SCAN DFPT permittivity and Born charges with their ground state (24 atoms, 4×4×4 k-mesh, 294-point k-mesh for the density and further k-points of its own for the field's response): 4.8 min on 16 vCPUs (Intel Xeon).", "Our DFT code, RPA@r²SCAN dielectric matrix at one q-point with its ground state (24 atoms, 1 k-point, 3,027 empty bands, 100 eV screening cutoff): 3.0 min on 16 vCPUs (Intel Xeon).", "Our DFT code, DD-RSH-CAM single point (24 atoms, 3×3×3 k-mesh): 5.8 min on 32 vCPUs (Intel Xeon).", "Our DFT code, DD-RSH-CAM's screened stand-in single point with band energies (24 atoms, 3×3×3 k-mesh, bands at 4 k-points): 4.5 min on 32 vCPUs (Intel Xeon).", "Our DFT code, r²SCAN single point (24 atoms, 18 k-points): 17 s on 4 vCPUs (AMD EPYC).", "Our DFT code, r²SCAN single point (24 atoms, 4×4×4 k-mesh): 10 s on 16 vCPUs (AMD EPYC).", "Our DFT code, r²SCAN single point with band energies (24 atoms, 48 k-points, bands at 39 k-points): 16 s on 16 vCPUs (AMD EPYC).", "Our DFT code, r²SCAN single point with band energies, 2 runs (24 atoms): 25 s (3×3×3 k-mesh, bands at 4 k-points) and 31 s (48 k-points, bands at 3 k-points) on 4 vCPUs.", "Our DFT code, HSE06 single point (24 atoms, 3×3×3 k-mesh): 57 s on 32 vCPUs (AMD EPYC).", "Our DFT code, HSE06 single point with band energies, 2 runs (24 atoms, 3×3×3 k-mesh, bands at 4 k-points): 3.7 to 4.2 min each on 32 vCPUs (Intel Xeon).", "Our DFT code, r²SCAN DFPT permittivity and Born charges with their ground state (24 atoms, 18 k-points): 10 min on 16 vCPUs (Intel Xeon).", "Our DFT code, r²SCAN DFPT Γ-point phonons with their ground state (24 atoms, 18 k-points): 38 min on 16 vCPUs (Intel Xeon).", "pydefect, finite-size charge corrections, 12 runs: 2 to 3 s each on 4 vCPUs (AMD EPYC), summing to 30 s.", "Its runs, timed or not, include those on the perfect crystal, and the semilocal search for the defect's structures."]}}